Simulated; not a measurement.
{"material": "amorphous Ni₆₃B₃₇", "nominal_atomic_percent": {"B": 37.0, "Ni": 63.0}, "how_its_cells_were_made": "The learned potential PET-MAD-S 1.6 cooled 6 melts of about 100 atoms (starting temperature 2200 to 2500 K) at 61 to 68 K/ps, with its pressure corrected to DFT's, to 45% of their starting temperature, and then to 300 K in a few ps. VASP, in r²SCAN at one k-point, without spin, then relaxed each glass's atoms and volume at 0 K. So fast a quench leaves more disorder than a real glass has, and the composition may really crystallise or unmix.", "cell": "Number 5 of 6. One cell's values scatter about the glass's.", "atoms_in_the_cell": {"B": 36, "Ni": 62}, "structure": {"method": "A learned potential's quench, relaxed in r²SCAN by VASP.", "cubic_cell_side_angstrom": 9.509, "positions_angstrom": {"B": [[5.47, 9.15, 7.44], [2.29, 1.88, 5.48], [3.25, 0.35, 2.81], [5.44, 2.45, 6.27], [2.9, 4.65, 6.58], [3.91, 0.35, 7.84], [6.44, 5.93, 8.04], [9.18, 3.59, 5.32], [1.64, 5.47, 3.8], [1.86, 8.32, 5.66], [4.69, 3.38, 3.05], [3.52, 0.16, 1.01], [7.13, 8.85, 1.12], [1.96, 3.0, 0.46], [2.71, 6.8, 3.06], [4.77, 0.46, 3.71], [8.86, 3.68, 7.69], [0.31, 2.43, 0.95], [4.52, 3.29, 8.87], [3.28, 6.75, 8.42], [8.71, 0.85, 7.38], [6.36, 2.81, 2.56], [5.33, 6.67, 1.43], [0.92, 2.35, 4.29], [4.71, 7.05, 5.37], [8.23, 8.32, 6.88], [1.87, 7.71, 7.39], [0.95, 9.2, 0.47], [2.19, 4.74, 1.0], [0.18, 1.63, 2.7], [8.88, 6.96, 3.01], [7.51, 5.84, 3.63], [6.28, 3.9, 5.62], [7.63, 9.37, 4.46], [8.99, 6.0, 0.23], [6.75, 1.09, 0.58]], "Ni": [[5.86, 3.91, 7.57], [4.65, 6.64, 3.35], [7.99, 7.42, 4.91], [3.24, 4.81, 2.96], [8.37, 6.72, 8.02], [4.88, 8.6, 1.91], [0.86, 4.78, 7.07], [8.1, 2.17, 8.78], [9.1, 7.79, 1.05], [7.63, 2.63, 6.42], [9.0, 9.04, 3.14], [9.39, 9.38, 5.7], [1.89, 1.3, 1.63], [1.55, 0.49, 4.05], [8.5, 1.72, 4.25], [5.8, 2.11, 4.34], [2.65, 8.7, 9.04], [7.64, 4.62, 9.04], [5.92, 4.84, 2.34], [6.13, 2.98, 0.54], [2.9, 4.6, 8.59], [3.45, 2.74, 6.97], [2.16, 0.42, 6.83], [0.5, 2.21, 6.47], [6.14, 5.78, 5.0], [5.18, 5.26, 9.45], [4.95, 7.78, 8.94], [1.79, 3.94, 5.06], [8.81, 0.67, 1.05], [0.94, 1.51, 8.81], [1.29, 6.55, 8.94], [3.76, 3.51, 1.17], [3.19, 2.24, 3.73], [2.09, 8.42, 1.96], [4.41, 0.81, 5.8], [8.28, 5.29, 1.91], [4.38, 4.06, 5.11], [3.36, 6.46, 1.02], [1.1, 3.55, 2.55], [6.83, 0.63, 2.67], [3.38, 8.44, 4.27], [7.24, 9.2, 8.64], [4.51, 5.82, 7.07], [0.41, 4.21, 0.01], [5.59, 1.53, 8.13], [6.94, 7.5, 2.66], [7.48, 3.9, 4.06], [6.34, 7.49, 6.8], [1.06, 6.05, 1.95], [3.36, 1.66, 9.19], [6.97, 0.38, 6.26], [4.76, 1.5, 1.94], [0.42, 7.02, 6.32], [8.19, 2.92, 1.89], [1.07, 7.46, 4.03], [5.8, 8.56, 4.54], [9.35, 5.38, 4.42], [0.27, 8.77, 8.16], [3.75, 8.08, 6.78], [6.97, 6.91, 0.37], [7.92, 5.02, 6.44], [2.81, 6.21, 5.29]]}}, "density": {"method": "The volume that VASP's r²SCAN gave after the learned potential's quench.", "known_error": "Against 31 measured amorphous metals it was 3% high on average, and its root-mean-square error in a change was 9%.", "g_per_cm3": 7.78}, "resistivity": {"method": "Calculated by the Kubo–Greenwood formula, in r²SCAN without spin, by our plane-wave PAW DFT code, at 500 eV on a shifted 3×3×3 mesh. The formula's delta function is broadened to a half-width of 0.1 eV at 1/e of its height. The conductivity is averaged over the axes. The structure is VASP's relaxed one, with no thermal motion, so the temperature enters only by the Fermi function. Spin–orbit coupling, localisation beyond the cell, and a real sample's impurities, voids and surfaces are left out.", "known_error": "It narrowly missed our bar on 93 measured amorphous metals with under 40% of Mn, Fe and Co. It was about 10% low on average, and the root-mean-square error of the logarithm was 26% (32% among films), against 53% for one constant. By a split made afterwards, the 71 that are based on transition metals give 21% against 28%, with 83% of clearly different pairs in the right order, where our bar is 85%. All ten that measure over 300 µΩ cm came out at 0.4 to 0.7 of that. Only one of the 93 held nitrogen, and none was a boride or phosphide of an early transition metal.", "at_300_k_microohm_cm": 165.0, "at_other_broadenings_microohm_cm": {"0.05 eV": 196.0, "0.2 eV": 152.0, "0.4 eV": 150.0}, "notes_on_the_results": {"cautions": ["Among the checked alloys that were calculated at 100 to 200 µΩ cm, one constant did as well as this method (22%), so a small difference from another such alloy may not be real."]}}, "density_of_states": {"method": "Our sums over the same levels, in r²SCAN without spin, by our plane-wave PAW DFT code, each broadened by exp(−x²/s²) with s = 0.15 eV, and counting both spins.", "known_error": "It wasn't checked against measurements. A measured Sommerfeld coefficient is larger than the bare one, by the electrons' coupling to vibrations and spins.", "at_the_fermi_level_per_ev_and_atom": 0.41}, "run_times": ["r²SCAN ground state and Kubo–Greenwood sums in our DFT code (98 atoms): 116 s on 16 vCPUs (AMD EPYC)."]}